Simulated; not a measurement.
{"formula": "Ce3O4Br", "space_group": "Cmcm", "property": "band gap", "method": {"name": "HSE06, without phonons or spin–orbit coupling", "program": "dft", "known_error": "We have no test on such magnets, and in our tests on 44 magnetic insulators of 3d metals HSE06 missed the measured gap by 0.7 eV on average."}, "notes": ["The remaining notes are on the crystal's structure and ground state.", "r²SCAN+U can choose the wrong magnetic order, or give one to a crystal that really has none."], "caution": "The crystal's structure or ground state is in some doubt; see the notes after the results.", "structure": {"cell": {"a": 4.249, "b": 12.393, "c": 12.26}, "sites": [["Ce", "4c", 0, 0.3795, 0.25], ["Ce", "8f", 0, 0.3205, 0.6017], ["O", "4c", 0, 0.5641, 0.25], ["O", "4c", 0, 0.8017, 0.25], ["O", "8f", 0, 0.2664, 0.0903], ["Br", "4a", 0, 0, 0]], "relaxed_in": "r²SCAN+U (U = 1 eV on Ce)", "starting_structure": "a guess, made by putting other elements into another crystal's structure, and relaxing or resizing it with learned potentials"}, "values": {"band_gap_eV": 2.85, "gap_type": "direct", "valence_top_at": "Γ", "conduction_bottom_at": "Γ", "least_direct_gap_eV": 2.85, "sizes_of_the_largest_moments_within_atomic_spheres_μB": {"Ce": 0.93}}, "ground_state": {"method": "r²SCAN+U", "program": "dft", "energy_above_hull_meV_per_atom": 0, "band_gap_eV": 1.27, "magnetic_order": "ferromagnetic", "kind_of_order_is_decided_in_this_method": false}, "notes_on_the_results": {"notes": ["Both edges belong to the majority spin.", "The remaining notes are on the crystal's structure and ground state.", "The magnetic order is undecided, since the lowest states are too close to rank with confidence.", "The gap depends on the order: in r²SCAN+U and on the same k-points, another state, with opposed spins and no net moment, has a gap that is 0.10 eV wider."]}, "run_times": {"this_property": ["HSE06 single point with band energies (16 atoms, 24 k-points, bands at 3 k-points, spin-polarised): 7.4 min on 16 vCPUs (Intel Xeon)."]}}